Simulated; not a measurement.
{"formula": "HfPtZn", "space_group": "P-62m", "property": "optical response and colour of a metal", "method": {"name": "r²SCAN", "program": "dft", "known_error": "In our tests on 21 metals, its reflectance near 633 nm missed the measured one by 4 percentage points in the median, but by 19 to 28 in copper, TiN and AuAl₂, and in an earlier test by 38 in VN."}, "notes": ["The spectrum is that of independent particles, without local fields or spin–orbit coupling. The free electrons' damping isn't calculated, but taken as 0.1 eV. The transitions between bands are smeared by 0.1 eV, and their lifetimes, which would smooth peaks and dips, are left out.", "A reflectance is a flat surface's at normal incidence, and the colour is that of its mirror reflection in daylight. They and ε are means over polarisations. The film is free-standing and has that mean ε, and the sunlight is AM1.5G. The sphere is far smaller than the wavelength, and a value for a range is a mean over photon energy. The dip is the lowest clear local minimum from 390 to 750 nm, and its place is only rough.", "The lowest plasmon is taken as the first energy at which ε₁ rises through zero with an ε₂ under 2, or under 5 if that zero is sharp. The strongest peak of energy loss can lie far higher. Over 8 eV ε₁ often grazes zero, so the plasmon can be many eV wide, and another zero could have counted. Its energy hasn't been tested against measurement."], "structure": {"cell": {"a": 7.132, "c": 3.481}, "sites": [["Hf", "3f", 0.3964, 0, 0], ["Pt", "1a", 0, 0, 0], ["Pt", "2d", "1/3", "2/3", 0.5], ["Zn", "3g", 0.7327, 0, 0.5]], "relaxed_in": "r²SCAN", "starting_structure": "a calculated one from the Open Quantum Materials Database"}, "values": {"unscreened_plasma_energy_of_free_electrons_eV": 4.02, "least_unscreened_plasma_energy_over_polarisations_eV": 3.17, "polarisation_of_plasmon_and_onset": "along c", "lowest_plasmon_eV": 13.75, "interband_onset_eV": null, "reflectance_percent": {"450 nm": 55, "550 nm": 55, "633 nm": 48, "650 nm": 46}, "permittivity_at_633_nm": {"ε1": 9.9, "ε2": 18}, "dip_in_reflectance": {"wavelength_nm": 720, "reflectance_percent": 43}, "interband_ε2": {"0.5 eV": 90, "0.75 eV": 54, "1 eV": 24, "1.25 eV": 17, "1.5 eV": 14, "2 eV": 19, "3 eV": 13, "5 eV": 9.1}, "colour_CIELAB": {"L*": 78, "a*": -4, "b*": 0, "C*": 4}, "sunlight_absorbed_by_an_opaque_piece_percent": 43, "daylight_through_a_10_nm_film_percent": 20, "width_of_hyperbolic_range_eV": 0.0, "absorption_of_a_small_sphere_in_water_um2_per_um3": {"400 to 700 nm": 14, "700 to 1350 nm": 7.2}, "mean_interband_ε2_from_800_to_2500_nm": 35}, "ground_state": {"method": "r²SCAN", "program": "dft", "energy_above_hull_meV_per_atom": 31, "magnetic_order": "none"}, "notes_on_the_results": {"notes": ["The free electrons' plasma energy is 4.02 eV (3.2 across c and 5.3 along c). The plasmon is given for light polarised along c, where the crystal conducts best. That polarisation's ε₁ first rises through zero at 1.69 eV, but with an ε₂ of 12 that is too damped to count as a plasmon. The lowest zero that is sharp, or has little loss, is the plasmon at 13.75 eV.", "Up to 8 eV, the mean ε₂ of the transitions between bands has a local peak of 25 at 2.2 eV. For light polarised along c, the ε₂ of the transitions between bands is already over 1 at 0.3 eV, the lowest energy that is looked at, so no onset is given. A clear window, in which it stays under 1 just above the plasmon, is looked for only where the plasmon lies under 5 eV.", "Between 0.5 and 5 eV, a small sphere of it in water absorbs with its most prominent peak at 1.60 eV, where its cross-section for each volume is 11 μm² per μm³ and ε is −2.9 + 12i for the polarisation that absorbs most. By 5 eV that cross-section has risen further, to 46. The sphere's plasmon needs ε₁ near −3.5 and a small ε₂.", "From 5.16 eV to 5.51 eV, ε₁ is negative for one polarisation and positive for another, and that is the widest of several such stretches. But to count as hyperbolic it has to be larger in size than ε₂ in both, and no such range is 0.05 eV wide. Within that stretch it comes nearest at 5.37 eV, where ε is 0.72 + 9.8i across c and −0.75 + 10i along c.", "The remaining notes are on the crystal's structure and ground state.", "The crystal lies 31 meV per atom above another structure of this formula, one built by analogy with a form of HfPdZn, in space group Cmcm."]}, "run_times": {"this_property": ["r²SCAN single point with independent-particle optics (9 atoms, 468 k-points, 163 bands, k·p interpolation between the k-points): 3.4 min on 4 vCPUs (Intel Xeon)."]}}